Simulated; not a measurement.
{"formula": "Rb2Ti6O13", "space_group": "C2/m", "property": "lattice thermal conductivity", "of": {"temperature_K": 600}, "method": {"name": "the phonons' Boltzmann equation with three-phonon, four-phonon and isotope scattering, and wave-like tunnelling between branches, on forces from r²SCAN", "program": "The DFT code, phono3py 4.13 and FourPhonon 1.3, with our own scripts for the force constants", "known_error": "In our test of r²SCAN near 300 K on 7 crystals with such strongly damped phonons, it was typically a factor of 1.4 from the measured value, and mostly too low."}, "notes": ["The crystal is taken as perfectly ordered, and any mixing of its elements on one kind of site, as in a solid solution, would usually lower the conductivity, and greatly if their masses differ widely.", "The conductivity is a mean over directions, for the perfect lattice as it is at 0 K, whether or not that survives to this temperature.", "The force constants were fitted to the forces in 70 randomly displaced supercells, with Born charges found by perturbation theory with r²SCAN.", "The strongest bonds set the cubic forces' share, which says little of a loosely held atom.", "The carriers' medians are weighted by the heat that each mode carries, and that of the free path needn't be the product of the other two. These medians follow whichever modes still carry the heat, so more scattering can raise them.", "Branches are counted from the lowest at each wavevector.", "The phonons' mesh has 330 wavevectors, and a listed mode's share of the heat is that of all its equivalent wavevectors together. The modes nearest Γ also stand for the longer waves that the mesh misses, so their shares, and those of the lowest frequencies, depend on the mesh.", "Tunnelling between branches is in the conductivity, and is left out of the shares of the heat and of the medians.", "An element's sites are numbered in the order in which the structure lists them.", "Wavevectors q are in the reciprocal axes of the conventional cell.", "The remaining notes are on the crystal's structure and ground state.", "In a wide-gap oxide of Ti, V, Nb, Ta, Mo or W, the gap in r²SCAN is typically 0 to 15% below the measured edge of absorption, by our tests."], "caution": "Some of these results are doubtful; see the notes after them.", "structure": {"cell": {"a": 15.974, "b": 3.812, "c": 9.123, "beta": 100.49}, "sites": [["Rb", "4i", 0.455, 0, 0.2503], ["Ti", "4i", 0.1144, 0, 0.0953], ["Ti", "4i", 0.1742, 0, 0.4376], ["Ti", "4i", 0.234, 0, 0.78], ["O", "2a", 0, 0, 0], ["O", "4i", 0.0824, 0, 0.2896], ["O", "4i", 0.1393, 0, 0.6155], ["O", "4i", 0.1697, 0, 0.9172], ["O", "4i", 0.2383, 0, 0.2383], ["O", "4i", 0.2963, 0, 0.5718], ["O", "4i", 0.3588, 0, 0.89]], "relaxed_in": "r²SCAN", "starting_structure": "a calculated one from the Materials Project"}, "values": {"conductivity_W_per_m_K": 2.5, "conductivity_by_axis_W_per_m_K": {"a": 1.8, "b": 3.3, "c": 2.4}, "principal_conductivities_W_per_m_K": [1.8, 2.5, 3.3], "isotopically_pure_conductivity_W_per_m_K": 2.5, "conductivity_in_100_nm_grains_W_per_m_K": 2.3, "conductivity_by_axis_within_one_100_nm_grain_W_per_m_K": {"a": 1.6, "b": 3.0, "c": 2.2}, "frequency_below_which_heat_is_carried_in_100_nm_grains_cm-1": {"50%": 92, "90%": 367}, "percent_of_heat_by_the_lowest_three_branches_in_100_nm_grains": 45, "lattice_thermal_diffusivity_mm2_per_s": 0.86, "isochoric_heat_capacity_MJ_per_m3_K": 2.94, "heat_carriers": {"median_free_path_nm": 7.2, "median_speed_km_per_s": 3.2, "median_lifetime_ps": 2.5, "percent_of_heat_capacity_that_carries_half_the_heat": 0.83}, "frequency_below_which_heat_is_carried_cm-1": {"50%": 78, "90%": 341}, "percent_of_heat_by_frequency_cm-1": {"0 to 50": 33, "50 to 100": 27, "100 to 150": 11, "150 to 200": 7, "200 to 250": 4, "250 to 300": 4, "300 to 350": 4, "350 to 400": 3, "400 to 450": 1, "450 to 500": 1, "over 500": 4}, "percent_of_heat_by_branch": {"1": 21, "2": 18, "3": 14, "4": 5, "5": 4, "6": 2, "7 to 63": 38}, "modes_that_carry_the_most_heat": [{"branch": 3, "at": "q = (1/3, 0, 0)", "equivalent_wavevectors": 2, "frequency_cm-1": 45, "speed_km_per_s": 6.1, "lifetime_ps": 10, "percent_of_heat": 3.9}, {"branch": 1, "at": "q = (0, 1/11, 0)", "equivalent_wavevectors": 2, "frequency_cm-1": 30, "speed_km_per_s": 3.6, "lifetime_ps": 22, "percent_of_heat": 3.4}, {"branch": 1, "at": "q = (1/3, 0, 0)", "equivalent_wavevectors": 2, "frequency_cm-1": 24, "speed_km_per_s": 3.4, "lifetime_ps": 24, "percent_of_heat": 2.7}, {"branch": 2, "at": "q = (0, 0, 1/5)", "equivalent_wavevectors": 2, "frequency_cm-1": 31, "speed_km_per_s": 3.9, "lifetime_ps": 16, "percent_of_heat": 2.7}, {"branch": 1, "at": "q = (0, 1/11, 1/5)", "equivalent_wavevectors": 4, "frequency_cm-1": 40, "speed_km_per_s": 4.0, "lifetime_ps": 7.5, "percent_of_heat": 2.2}, {"branch": 2, "at": "q = (0, 1/11, 0)", "equivalent_wavevectors": 2, "frequency_cm-1": 32, "speed_km_per_s": 4.1, "lifetime_ps": 10, "percent_of_heat": 2.1}, {"branch": 3, "at": "q = (0, 0, 1/5)", "equivalent_wavevectors": 2, "frequency_cm-1": 54, "speed_km_per_s": 5.2, "lifetime_ps": 6.9, "percent_of_heat": 2.0}, {"branch": 2, "at": "q = (1/3, 1/11, 0)", "equivalent_wavevectors": 4, "frequency_cm-1": 39, "speed_km_per_s": 3.5, "lifetime_ps": 8.5, "percent_of_heat": 1.9}], "heat_capacity_weighted_anharmonic_linewidth_percent_of_frequency": 6.6, "cubic_forces_at_classical_thermal_displacements_percent_of_harmonic": 20, "four_phonon_percent_of_heat_carrying_phonons_scattering": 13, "tunnelling_percent_of_conductivity": 37}, "ground_state": {"method": "r²SCAN", "program": "dft", "energy_above_hull_meV_per_atom": 0, "magnetic_order": "none"}, "notes_on_the_results": {"notes": ["The direction of the lowest principal value lies 10° from a.", "The conductivity would be 10% higher without four-phonon scattering, and 1% lower in the relaxation-time approximation.", "Our own correction for the longest sound waves, which phono3py's mesh samples poorly, gives 10% of the conductivity.", "The grains' walls are taken to scatter every phonon. The conductivity in grains includes 0.94 W/(m K) of tunnelling, which was calculated again with the walls' scattering added to the modes' widths. The values by axis within one grain include tunnelling.", "Tunnelling isn't calculated again for the mean values without four-phonon scattering and with one isotope of each element, but is held at 0.94 W/(m K).", "By the fitted force constants, the lowest optical mode at Γ is 72 cm⁻¹, moving the atoms mostly along c, with 91% of its kinetic energy on Rb; and the lowest mode of the waves that double the cell, at q = (0, 0, 1/2), is 52 cm⁻¹, moving the atoms mostly along a, with 41% of its kinetic energy on Ti (23% on Ti1 and 17% on Ti3), 30% on O and 30% on Rb. A mode can be low because its atoms are heavy, so these shares needn't show which atom is held most loosely.", "At 600 K its phonons are strongly damped. Heat then also shifts their frequencies, which is left out, and can change the value by a third or more.", "A separate calculation of its harmonic spectrum, by frozen waves, found no imaginary mode at its own wavevectors."]}, "run_times": {"this_property": ["Drawing of randomly displaced supercells: 3 s on 4 vCPUs (AMD EPYC).", "r²SCAN single point, 74 runs: from 8 s (63 atoms, 8 k-points) to 33 s (105 atoms, 2×2×2 k-mesh) on 16 vCPUs, summing to 17 min.", "r²SCAN DFPT permittivity and Born charges with their ground state (21 atoms, 36 k-points, further k-points of its own for the field's response): 25 s on 16 vCPUs (AMD EPYC).", "phono3py and FourPhonon, phonon Boltzmann transport with three-phonon scattering and randomly sampled four-phonon processes, after a fit of force constants to given forces (21 atoms, 330 three-phonon q-points): 10 min on 16 vCPUs (AMD EPYC).", "Together these used 7.5 vCPU-hours."]}}